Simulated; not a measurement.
{"formula": "Nb2WCo9", "space_group": "P4/mmm", "property": "orbital make-up of the electronic states", "method": {"name": "r²SCAN, with Löwdin's projections of the states", "program": "our DFT code", "known_error": "In our tests on 61 crystals, our DFT code and VASP agreed within 0.05 eV on a centre and 1 point on a share nine times in ten, but another choice of orbitals often changes a share by 10 to 60% of itself, and typically moves a centre by 0.1 eV, or by 0.3 for an early metal's d and 0.7 for a metal's p."}, "notes": ["Our DFT code projects the states on free atoms' orbitals, made orthogonal by Löwdin's method, and our own script averages over energy, so counts and shares are approximate.", "A shell's centre is the mean energy of the middle 80% of its filled states, over all its element's atoms, and its marks are the means around their 10% and 90% points. Its count includes its share of the bonds, so a formally empty shell has one too.", "Energies are from the Fermi level, and states are counted down to −12 eV, or −17 for Nb 4d and W 5d. A shell may have gaps between its marks, so its centre is a mean and needn't be a level. Weight in a distant band can pull a mark far out, and the centre too.", "Densities of states are of both spins, and are converged to about 5%, except beside narrow peaks and in dips. Those at the Fermi level are averaged over about 0.1 eV, so beside a steep edge they take in its tail.", "The rest of the states lies in shells that aren't named, such as most elements' outer s, or in no orbital, as between the atoms. Most metals' empty p shells aren't projected on, so their neighbours' counts and shares take in part of that weight.", "These states are calculated without spin–orbit coupling, which would split W 5d.", "The remaining notes are on the crystal's structure and ground state.", "r²SCAN puts the magnetic metals Cr, Fe and Co too low in energy beside many of their compounds, so one that has been made can seem unstable, most of all where that element is among its competing phases.", "r²SCAN can give a metal moments that are too large, or that the real one lacks, and can choose the wrong order."], "values": {"filled_shells": {"Nb 4d": {"electrons_per_atom": 4.4, "centre_eV": -3.31, "lower_mark_eV": -5.1, "upper_mark_eV": -1.2}, "W 5d": {"electrons_per_atom": 5.0, "centre_eV": -3.76, "lower_mark_eV": -5.4, "upper_mark_eV": -1.4}, "Co 3d": {"electrons_per_atom": 7.9, "centre_eV": -1.99, "lower_mark_eV": -4.0, "upper_mark_eV": -0.5}}, "states_at_the_fermi_level_per_eV_per_atom": 0.45, "mean_states_per_eV_per_atom_in_ranges_from_the_fermi_level": {"−1.5 to 0 eV": 1.71, "−0.3 to 0 eV": 0.86, "0 to 0.3 eV": 0.3, "0 to 1.5 eV": 0.87}, "shares_at_the_fermi_level_percent": {"Co 3d": 85, "Nb 4d": 4, "W 5d": 2, "the rest": 9}, "states_at_the_fermi_level_per_eV_per_atom_of_its_element": {"Nb 4d": 0.099, "W 5d": 0.1, "Co 3d": 0.51}}, "structure": {"cell": {"a": 3.603, "c": 10.797}, "sites": [["Nb", "2g", 0, 0, 0.3323], ["W", "1a", 0, 0, 0], ["Co", "1c", 0.5, 0.5, 0], ["Co", "2e", 0, 0.5, 0.5], ["Co", "2h", 0.5, 0.5, 0.3306], ["Co", "4i", 0, 0.5, 0.1613]], "relaxed_in": "r²SCAN", "starting_structure": "a calculated one from the Alexandria database"}, "ground_state": {"method": "r²SCAN", "program": "our DFT code", "energy_above_hull_meV_per_atom": 82, "magnetic_order": "ferromagnetic"}, "notes_on_the_results": {"notes": ["Within 1.5 eV of the Fermi level the density of states, per eV and atom and averaged over about 0.1 eV, is highest (2.09) at −1.00 eV. Within 1.5 eV of the Fermi level it is lowest (0.24) at +0.30 eV."]}, "run_times": {"this_property": ["Our DFT code, r²SCAN single point with density of states (12 atoms, 400 k-points, 1,944-point k-mesh for the density of states, spin-polarised): 99 s on 16 vCPUs (AMD EPYC)."]}}